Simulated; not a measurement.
{"formula": "MgAl2Si6O16", "space_group": "P1", "property": "electric field gradients and quadrupole couplings", "method": {"name": "r²SCAN", "program": "dft", "known_error": "In our tests on 74 crystals, 83 quadrupole couplings of various elements lay typically 10% from the measured ones, and within 25% four times in five, though small ones can be far off."}, "notes": ["The gradients are for atoms at rest. Vzz is the tensor's principal value of largest size. A coupling is the size of eQVzz/h, for the isotope's tabulated quadrupole moment Q (Stone, IAEA, INDC(NDS)-0833, 2021). A site's number counts its element's sites in the structure's order.", "The remaining notes are on the crystal's structure and ground state.", "The gap in r²SCAN is typically 20 to 30% too narrow, by our tests."], "caution": "Some of these results are doubtful; see the notes after them.", "structure": {"cell": {"a": 4.938, "b": 8.105, "c": 8.615, "alpha": 88.46, "beta": 90.37, "gamma": 84.15}, "sites": [["Mg", "1a", -0.0022, 0.0064, -0.0038], ["Al", "1a", 0.5659, 0.7552, 0.1169], ["Al", "1a", 0.7943, 0.9674, 0.6082], ["Si", "1a", 0.0774, 0.8713, 0.2996], ["Si", "1a", 0.1069, 0.2568, 0.2127], ["Si", "1a", 0.3033, 0.8359, 0.7837], ["Si", "1a", 0.4115, 0.4625, 0.7011], ["Si", "1a", 0.6091, 0.3792, 0.0267], ["Si", "1a", 0.8973, 0.3488, 0.5284], ["O", "1a", -0.0097, 0.9289, 0.7834], ["O", "1a", 0.1684, 0.0619, 0.2572], ["O", "1a", 0.1714, 0.3728, 0.6245], ["O", "1a", 0.2929, 0.6386, 0.7683], ["O", "1a", 0.3408, 0.7477, 0.2673], ["O", "1a", 0.3783, 0.3225, 0.1442], ["O", "1a", 0.386, 0.8776, 0.9641], ["O", "1a", 0.4768, 0.9158, 0.6549], ["O", "1a", 0.525, 0.3442, 0.8501], ["O", "1a", 0.6822, 0.5613, 0.052], ["O", "1a", 0.6556, 0.4873, 0.5808], ["O", "1a", 0.7961, 0.1724, 0.5565], ["O", "1a", 0.8507, 0.8641, 0.1561], ["O", "1a", 0.8886, 0.2467, 0.0629], ["O", "1a", 0.948, 0.8489, 0.4642], ["O", "1a", 0.9689, 0.3726, 0.3434]], "relaxed_in": "r²SCAN", "starting_structure": "a calculated one from the Alexandria database"}, "values": {"sites": {"Mg": {"Vzz_1e21_V_per_m2": 2.29, "asymmetry": 0.91, "isotope": "25Mg", "quadrupole_coupling_size_MHz": 11.0, "highest_NQR_line_MHz": 2.96}, "Al1": {"Vzz_1e21_V_per_m2": -1.77, "asymmetry": 0.96, "Vzz_axis": "at 21° to its shortest bond (to O)", "isotope": "27Al", "quadrupole_coupling_size_MHz": 6.27, "highest_NQR_line_MHz": 1.67}, "Al2": {"Vzz_1e21_V_per_m2": 1.92, "asymmetry": 0.7, "Vzz_axis": "towards a neighbouring O", "isotope": "27Al", "quadrupole_coupling_size_MHz": 6.82, "highest_NQR_line_MHz": 1.9}, "Si1": {"Vzz_1e21_V_per_m2": -4.88, "asymmetry": 0.94}, "Si2": {"Vzz_1e21_V_per_m2": 2.98, "asymmetry": 0.56}, "Si3": {"Vzz_1e21_V_per_m2": -2.84, "asymmetry": 0.69}, "Si4": {"Vzz_1e21_V_per_m2": 1.33, "asymmetry": 0.47}, "Si5": {"Vzz_1e21_V_per_m2": -2.92, "asymmetry": 0.88}, "Si6": {"Vzz_1e21_V_per_m2": 2.08, "asymmetry": 0.91}, "O1": {"Vzz_1e21_V_per_m2": -5.04, "asymmetry": 0.84, "isotope": "17O", "quadrupole_coupling_size_MHz": 3.12, "highest_NQR_line_MHz": 0.848}, "O2": {"Vzz_1e21_V_per_m2": 8.99, "asymmetry": 0.31, "isotope": "17O", "quadrupole_coupling_size_MHz": 5.56, "highest_NQR_line_MHz": 1.64}, "O3": {"Vzz_1e21_V_per_m2": 9.72, "asymmetry": 0.08, "isotope": "17O", "quadrupole_coupling_size_MHz": 6.01, "highest_NQR_line_MHz": 1.8}, "O4": {"Vzz_1e21_V_per_m2": 9.28, "asymmetry": 0.09, "isotope": "17O", "quadrupole_coupling_size_MHz": 5.75, "highest_NQR_line_MHz": 1.72}, "O5": {"Vzz_1e21_V_per_m2": 6.1, "asymmetry": 0.23, "isotope": "17O", "quadrupole_coupling_size_MHz": 3.78, "highest_NQR_line_MHz": 1.12}, "O6": {"Vzz_1e21_V_per_m2": 10.1, "asymmetry": 0.05, "isotope": "17O", "quadrupole_coupling_size_MHz": 6.23, "highest_NQR_line_MHz": 1.87}, "O7": {"Vzz_1e21_V_per_m2": 4.97, "asymmetry": 0.86, "isotope": "17O", "quadrupole_coupling_size_MHz": 3.08, "highest_NQR_line_MHz": 0.834}, "O8": {"Vzz_1e21_V_per_m2": 6.4, "asymmetry": 0.25, "isotope": "17O", "quadrupole_coupling_size_MHz": 3.96, "highest_NQR_line_MHz": 1.17}, "O9": {"Vzz_1e21_V_per_m2": 8.57, "asymmetry": 0.27, "isotope": "17O", "quadrupole_coupling_size_MHz": 5.31, "highest_NQR_line_MHz": 1.57}, "O10": {"Vzz_1e21_V_per_m2": 6.71, "asymmetry": 0.19, "isotope": "17O", "quadrupole_coupling_size_MHz": 4.15, "highest_NQR_line_MHz": 1.24}, "O11": {"Vzz_1e21_V_per_m2": 8.62, "asymmetry": 0.3, "isotope": "17O", "quadrupole_coupling_size_MHz": 5.34, "highest_NQR_line_MHz": 1.57}, "O12": {"Vzz_1e21_V_per_m2": 6.77, "asymmetry": 0.11, "isotope": "17O", "quadrupole_coupling_size_MHz": 4.19, "highest_NQR_line_MHz": 1.25}, "O13": {"Vzz_1e21_V_per_m2": 6.0, "asymmetry": 0.85, "isotope": "17O", "quadrupole_coupling_size_MHz": 3.72, "highest_NQR_line_MHz": 1.01}, "O14": {"Vzz_1e21_V_per_m2": -7.55, "asymmetry": 0.85, "isotope": "17O", "quadrupole_coupling_size_MHz": 4.67, "highest_NQR_line_MHz": 1.27}, "O15": {"Vzz_1e21_V_per_m2": 6.42, "asymmetry": 0.21, "isotope": "17O", "quadrupole_coupling_size_MHz": 3.98, "highest_NQR_line_MHz": 1.18}, "O16": {"Vzz_1e21_V_per_m2": 9.02, "asymmetry": 0.33, "isotope": "17O", "quadrupole_coupling_size_MHz": 5.59, "highest_NQR_line_MHz": 1.64}}}, "ground_state": {"method": "r²SCAN", "program": "dft", "energy_above_hull_meV_per_atom": 70, "magnetic_order": "none"}, "notes_on_the_results": {"notes": ["By Löwdin's projections, Al1's p orbital along the axis of Vzz holds 0.38 electrons, and the two across it 0.37 each on average; Al2's p orbital along the axis of Vzz holds 0.37 electrons, and the two across it 0.38 each on average. These counts move charge from anions to cations, so they compare only between sites with like neighbours, and to about 0.03 electron. In our tests an imbalance of under 0.2 electron followed the gradient poorly.", "Where the asymmetry is near 1, Vzz's sign and axis say little."]}, "run_times": {"this_property": ["r²SCAN single point with electric field gradients (25 atoms, 128 k-points): 11 s on 16 vCPUs (AMD EPYC).", "r²SCAN single point (25 atoms, 128 k-points): 27 s on 16 vCPUs (AMD EPYC).", "Together these used 10 vCPU-minutes."]}}